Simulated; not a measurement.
{"formula": "C4H8N2O5", "space_group": "P2_1/c", "property": "electric field gradients and quadrupole couplings", "method": {"name": "r²SCAN+rVV10", "program": "dft", "known_error": "In our tests on 74 crystals, 83 quadrupole couplings of various elements lay typically 10% from the measured ones, and within 25% four times in five, though small ones can be far off."}, "notes": ["The gradients are for atoms at rest. Vzz is the tensor's principal value of largest size. A coupling is the size of eQVzz/h, for the isotope's tabulated quadrupole moment Q (Stone, IAEA, INDC(NDS)-0833, 2021). A site's number counts its element's sites in the structure's order.", "Our tests had no ²H, and no ¹⁴N in a molecule. Where water or a CH₃, NH₃ or NH₄ group turns, a measured coupling is an average, and can be far smaller.", "The remaining notes are on the crystal's structure and ground state.", "In a crystal of molecules, the gap in r²SCAN+rVV10 was typically 35 to 45% narrower than by G₀W₀ in our tests."], "caution": "Some of these results are doubtful; see the notes after them.", "values": {"sites": {"C1": {"Vzz_1e21_V_per_m2": 3.96, "asymmetry": 0.52}, "C2": {"Vzz_1e21_V_per_m2": 1.13, "asymmetry": 0.77}, "C3": {"Vzz_1e21_V_per_m2": 2.67, "asymmetry": 0.54}, "C4": {"Vzz_1e21_V_per_m2": 4.03, "asymmetry": 0.53}, "H1": {"Vzz_1e21_V_per_m2": 2.61, "asymmetry": 0.03, "isotope": "2H", "quadrupole_coupling_size_MHz": 0.181, "highest_NQR_line_MHz": 0.137}, "H2": {"Vzz_1e21_V_per_m2": 2.52, "asymmetry": 0.2, "isotope": "2H", "quadrupole_coupling_size_MHz": 0.174, "highest_NQR_line_MHz": 0.139}, "H3": {"Vzz_1e21_V_per_m2": 2.72, "asymmetry": 0.07, "isotope": "2H", "quadrupole_coupling_size_MHz": 0.188, "highest_NQR_line_MHz": 0.144}, "H4": {"Vzz_1e21_V_per_m2": 2.21, "asymmetry": 0.25, "isotope": "2H", "quadrupole_coupling_size_MHz": 0.153, "highest_NQR_line_MHz": 0.124}, "H5": {"Vzz_1e21_V_per_m2": 3.6, "asymmetry": 0.12, "isotope": "2H", "quadrupole_coupling_size_MHz": 0.248, "highest_NQR_line_MHz": 0.194}, "H6": {"Vzz_1e21_V_per_m2": 3.75, "asymmetry": 0.11, "isotope": "2H", "quadrupole_coupling_size_MHz": 0.259, "highest_NQR_line_MHz": 0.201}, "H7": {"Vzz_1e21_V_per_m2": 3.6, "asymmetry": 0.14, "isotope": "2H", "quadrupole_coupling_size_MHz": 0.249, "highest_NQR_line_MHz": 0.195}, "H8": {"Vzz_1e21_V_per_m2": 3.37, "asymmetry": 0.13, "isotope": "2H", "quadrupole_coupling_size_MHz": 0.233, "highest_NQR_line_MHz": 0.182}, "O1": {"Vzz_1e21_V_per_m2": -14.9, "asymmetry": 0.21, "isotope": "17O", "quadrupole_coupling_size_MHz": 9.21, "highest_NQR_line_MHz": 2.74}, "O2": {"Vzz_1e21_V_per_m2": -14.0, "asymmetry": 0.4, "isotope": "17O", "quadrupole_coupling_size_MHz": 8.68, "highest_NQR_line_MHz": 2.53}, "O3": {"Vzz_1e21_V_per_m2": -14.2, "asymmetry": 0.35, "isotope": "17O", "quadrupole_coupling_size_MHz": 8.76, "highest_NQR_line_MHz": 2.57}, "O4": {"Vzz_1e21_V_per_m2": -13.6, "asymmetry": 0.77, "isotope": "17O", "quadrupole_coupling_size_MHz": 8.43, "highest_NQR_line_MHz": 2.32}, "O5": {"Vzz_1e21_V_per_m2": -14.0, "asymmetry": 0.81, "isotope": "17O", "quadrupole_coupling_size_MHz": 8.64, "highest_NQR_line_MHz": 2.36}, "N1": {"Vzz_1e21_V_per_m2": -5.75, "asymmetry": 0.58, "Vzz_axis": "at 90° to the line to its nearest atom, an H", "isotope": "14N", "quadrupole_coupling_size_MHz": 2.84, "highest_NQR_line_MHz": 2.55}, "N2": {"Vzz_1e21_V_per_m2": -5.48, "asymmetry": 0.71, "Vzz_axis": "at 88° to the line to its nearest atom, an H", "isotope": "14N", "quadrupole_coupling_size_MHz": 2.71, "highest_NQR_line_MHz": 2.51}}}, "structure": {"cell": {"a": 5.839, "b": 12.581, "c": 10.28, "beta": 121.84}, "sites": [["C", "4e", 0.0544, 0.2044, 0.3303], ["C", "4e", 0.0927, 0.688, 0.3393], ["C", "4e", 0.131, 0.0144, 0.3713], ["C", "4e", 0.1386, 0.5749, 0.3921], ["H", "4e", 0.0247, 0.2265, 0.1188], ["H", "4e", 0.0425, 0.0812, 0.8188], ["H", "4e", 0.2849, 0.7301, 0.3935], ["H", "4e", 0.2738, 0.1302, 0.5394], ["H", "4e", 0.4117, 0.5786, 0.1608], ["H", "4e", 0.4128, 0.0613, 0.1597], ["H", "4e", 0.4508, 0.6389, 0.6851], ["H", "4e", 0.4654, 0.2496, 0.7297], ["O", "4e", 0.0844, 0.2082, 0.8903], ["O", "4e", 0.229, 0.5606, 0.9599], ["O", "4e", 0.2755, 0.5516, 0.5287], ["O", "4e", 0.4244, 0.1734, 0.7176], ["O", "4e", 0.4938, 0.886, 0.7599], ["N", "4e", 0.0196, 0.0024, 0.7843], ["N", "4e", 0.1635, 0.1171, 0.4211]], "relaxed_in": "r²SCAN+rVV10", "starting_structure": "a measured one from the Crystallography Open Database"}, "ground_state": {"method": "r²SCAN+rVV10", "program": "dft", "energy_above_hull_meV_per_atom": 88, "magnetic_order": "none"}, "notes_on_the_results": {"notes": ["By Löwdin's projections, N1's p orbital along the axis of Vzz holds 1.54 electrons, and the two across it 1.26 each on average; N2's p orbital along the axis of Vzz holds 1.54 electrons, and the two across it 1.26 each on average. These counts move charge from anions to cations, so they compare only between sites with like neighbours, and to about 0.03 electron. In our tests such counts followed large changes of a gradient, but not always those of about 10%.", "Where the asymmetry is near 1, Vzz's sign and axis say little.", "The remaining notes are on the crystal's structure and ground state.", "Its volume ends 7% smaller than in the measured structure from which it began. The calculation leaves out thermal and zero-point expansion."]}, "run_times": {"this_property": ["r²SCAN+rVV10 single point with electric field gradients (76 atoms, 60 k-points): 26 s on 16 vCPUs (Intel Xeon).", "r²SCAN+rVV10 single point (76 atoms, 60 k-points): 37 s on 16 vCPUs (Intel Xeon).", "Together these used 17 vCPU-minutes."]}}